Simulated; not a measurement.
{"formula": "Y2Ni3IrP4", "space_group": "P-4m2", "property": "relaxed structure and formation energy", "method": {"name": "r²SCAN", "program": "dft", "known_error": "On compounds other than oxides and halides in our tests, it missed measured formation enthalpies by 0.06 eV per atom and volumes by 1.6% on average. Its competing phases and elements may have used any of our builds. Put on one zero, their energies agreed within 0.13 meV per atom in nine of ten, but about one magnetic run in fifty ended in another state."}, "notes": ["A learned potential took the relaxation's first steps, and DFT finished it. No distortion of lower symmetry was looked for, except any that an order of spins or orbitals brings, so the crystal may be unstable against one.", "The values with spin–orbit coupling rest on a further run, with no atom moved. All the others leave it out.", "The hull is built from a list of measured and predicted phases of these elements, in the same method. Most of those were relaxed by a learned potential and then loosely by DFT, which in a few left the potential's cell as it was.", "In our tests the cohesive energies of 22 transition metals missed by 0.4 eV per atom on average, and a compound carries its elements' errors in proportion.", "The states at the Fermi level are averaged over about 0.1 eV.", "A label such as Ni1 counts that element's sites, in the structure's order.", "Our list of phases has no other structure of this formula, so none was compared."], "caution": "Some of these results are doubtful; see the notes after them.", "structure": {"cell": {"a": 4.002, "c": 9.141}, "sites": [["Y", "2g", 0, 0.5, 0.2601], ["Ni", "1a", 0, 0, 0], ["Ni", "2g", 0, 0.5, 0.6151], ["Ir", "1b", 0.5, 0.5, 0], ["P", "1c", 0.5, 0.5, 0.5], ["P", "1d", 0, 0, 0.5], ["P", "2g", 0, 0.5, 0.861]], "relaxed_in": "r²SCAN", "before_relaxation": {"source": "a calculated one from the Alexandria database", "space_group": "P-4m2", "cell": {"a": 4.02, "c": 9.229}, "sites": [["Y", "2g", 0, 0.5, 0.2597], ["Ni", "1a", 0, 0, 0], ["Ni", "2g", 0, 0.5, 0.6161], ["Ir", "1b", 0.5, 0.5, 0], ["P", "1c", 0.5, 0.5, 0.5], ["P", "1d", 0, 0, 0.5], ["P", "2g", 0, 0.5, 0.8614]]}}, "values": {"formation_energy_eV_per_atom": -1.036, "energy_above_hull_meV_per_atom": 87, "cohesive_energy_eV_per_atom": 5.32, "band_gap_eV": 0.0, "states_at_fermi_level_per_eV_per_atom": 0.41, "unenhanced_sommerfeld_coefficient_mJ_per_K2_per_mol_of_atoms": 0.97, "density_g_per_cm3": 7.6, "volume_Å3_per_atom": 14.64, "magnetic_order": "none", "kind_of_order_is_decided_in_this_method": false, "list_of_orders": [{"order": "parallel spins (0.6 μB on Ni and 0.3 μB on Ir)", "energy_meV_per_magnetic_atom": 0}, {"order": "spins opposed in none of the Ni1–Ni1 pairs at 3.99 Å and all at 9.21 Å (0.6 μB on Ni and 0.3 μB on Ir)", "energy_meV_per_magnetic_atom": 2.8}, {"order": "spins opposed in half of the Ni1–Ni1 pairs at 3.99 Å and all at 9.21 Å (0.2 μB on Ni)", "energy_meV_per_magnetic_atom": 9.0}, {"order": "spins opposed in half of the Ni1–Ni1 pairs at 3.99 Å and none at 9.21 Å (0.2 μB on Ni)", "energy_meV_per_magnetic_atom": 9.1}], "formation_energy_with_spin_orbit_eV_per_atom": -1.034, "band_gap_with_spin_orbit_eV": 0.0, "states_at_fermi_level_with_spin_orbit_per_eV_per_atom": 0.38, "dimensions_of_bonding": 3, "is_polar": false, "nearest_neighbours_Å": {"Ni–P": 2.25, "Ir–P": 2.37, "Y–P": 2.97}, "neighbours": {"Y": "8 P (4 at 2.97 and 4 at 3.04 Å), 7 Ni (4 at 3.05, 2 at 3.11 and 1 at 3.25 Å) and 2 Ir at 3.11 Å [1 more P at 3.65 Å]", "Ni1": "4 P at 2.37 Å, 4 Ir at 2.83 Å and 4 Y at 3.11 Å [NiP₄ tetrahedron, angles 107 to 115°]", "Ni2": "5 P (1 at 2.25 and 4 at 2.26 Å) and 5 Y (4 at 3.05 and 1 at 3.25 Å) [distorted NiP₅ square pyramid]", "Ir": "4 P at 2.37 Å, 4 Ni at 2.83 Å and 4 Y at 3.11 Å [IrP₄ tetrahedron, angles 107 to 115°]", "P1 and P2": "4 Ni at 2.26 Å and 4 Y at 2.97 Å", "P3": "3 Ni (1 at 2.25 and 2 at 2.37 Å), 2 Ir at 2.37 Å and 4 Y at 3.04 Å"}, "shortest_distances_of_other_pairs_Å": {"Ni–Ni": 3.53}, "lowest_mixture_of_other_formulas": [{"formula": "Y6Ni20P13", "space_group": "P-6", "share_of_atoms": 0.585, "formation_energy_eV_per_atom": -0.968, "structure_is_from": "the Materials Project"}, {"formula": "YP", "space_group": "Fm-3m", "share_of_atoms": 0.155, "formation_energy_eV_per_atom": -1.872, "structure_is_from": "the Materials Project"}, {"formula": "Y4Ir8P7", "space_group": "P2_1/m", "share_of_atoms": 0.153, "formation_energy_eV_per_atom": -1.161, "structure_is_by_analogy": true}, {"formula": "IrP2", "space_group": "P2_1/c", "share_of_atoms": 0.106, "formation_energy_eV_per_atom": -0.829, "structure_is_from": "the Materials Project"}], "energy_above_that_mixture_meV_per_atom": 87}, "notes_on_the_results": {"notes": ["Through its 8 P, Y shares faces with 4 Y and 5 Ni, edges with 4 Y, 2 Ni and 2 Ir, and corners with 4 Y, 8 Ni and 4 Ir. Through its 4 P, Ni1 shares edges with 4 Y and 4 Ir, and corners with 8 Y and 8 Ni (Ni–P–Ni 115 to 122°). Through its 5 P, Ni2 shares faces with 5 Y, edges with 4 Ni, and corners with 4 Y, 6 Ni (Ni–P–Ni 122 to 125°) and 2 Ir. Through its 4 P, Ir shares edges with 4 Y and 4 Ni, and corners with 8 Y, 4 Ni and 4 Ir (Ir–P–Ir 115°).", "The formation energy is relative to hcp Y (ferromagnetic in r²SCAN, unlike the real metal; the moments lower that metal by about 40 meV per Y atom), ferromagnetic fcc Ni, fcc Ir and black P (measured enthalpies usually start from red P or else from white P, which lies higher).", "The magnetic order is undecided, since the lowest states are too close to rank with confidence. One of them has a net moment of 0.8 μB per formula unit, and the values are for another.", "This is the lowest state found from 11 collinear starts. The list's distances and energies, per magnetic atom, are from rougher runs with fewer k-points, on the structure relaxed from parallel spins. With the two compared states relaxed and with the full k-points, this state lies 1.3 meV per magnetic atom below parallel spins. The list leaves out the state without moments, which lies at +9.9. The atoms that count as magnetic here are 1/3 of the Ni and all of the Ir."]}, "run_times": {"relaxation_and_ground_state": ["The learned potential PET-OMat, first guess at the structure, which DFT may not use (10 atoms): 11 s on 4 vCPUs (AMD EPYC).", "r²SCAN single point, 8 runs (10 atoms): from 10 s (256 k-points, light settings) to 71 s (588 k-points, spin-polarised) on 4 vCPUs (AMD EPYC), summing to 3.4 min.", "r²SCAN single point, 10 runs (spin-polarised): from 13 s (20 atoms, 128 k-points, light settings) to 1.8 min (20 atoms, 400 k-points) on 16 vCPUs (AMD EPYC), summing to 5.7 min.", "r²SCAN relaxation, 5 runs (spin-polarised): from 17 s (10 atoms, 256 k-points, 5 steps) to 95 s (20 atoms, 400 k-points, 4 steps) on 16 vCPUs (AMD EPYC), summing to 4.9 min.", "r²SCAN relaxation (10 atoms, 256 k-points, 5 steps): 23 s on 4 vCPUs (AMD EPYC).", "r²SCAN single point with band energies (10 atoms, 294 k-points, bands at 148 k-points): 28 s on 16 vCPUs (Intel Xeon).", "r²SCAN single point with density of states (10 atoms, 128 k-points, 1,024-point k-mesh for the density of states): 23 s on 4 vCPUs (AMD EPYC).", "r²SCAN+SOC single point with density of states (10 atoms, 128 k-points, 1,024-point k-mesh for the density of states): 30 s on 16 vCPUs (AMD EPYC).", "Together these used 3.4 vCPU-hours."]}}